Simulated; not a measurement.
{"material": "amorphous SiO₂/largely crystalline HfO₂ with an oxide layer of 50% La and 50% Sc", "family": "dipole layers between amorphous silica and largely crystalline hafnia", "design": {"dopant": "La", "codopant": "Sc", "share": 50}, "added_cations_1e14_per_cm2": {"La": 3.63, "Sc": 3.63}, "method": "Learned potentials made this structure. NEP89 quenched the two films, and PET-MAD relaxed them, and then, with every mass set to 25 u, melted the middle of the stack at 5000 K, held it at 3200 K for 4.5 ps, cooled it to 1400 K in 9 ps and then to 100 K, and relaxed it. r²SCAN at 500 eV (PAW, Γ point, dipole correction) then relaxed it for up to 12 steps, towards 0.12 eV/Å. Atoms tagged 0 stayed where the potentials put them, and those tagged 2 moved as one body. The undoped stacks' and crystalline oxides' values were calculated beforehand in the DFT code, with the same PAW files. A threshold shift is the vacuum step of a blank, which is the same stack with a layer of HfO₂, less this stack's.", "check_against_measurements": "This method missed its check: for six elements, differences between mean shifts were 0.32 V off, where 0.25 was allowed and predicting no change gives 0.44. That supports a large change's direction, and not its size. The other quantities are unchecked. Measured with Sc alone, in other stacks: −0.05 V for a whole film of its oxide, with fixed charge taken out (Adachi et al., ECS Transactions 11(4), 157, 2007).", "limits": "There is no silicon channel, gate metal or fixed charge, and the layer was put at the interface by hand. The potentials have no explicit long-range electrostatics. PET-MAD's energies favour large dipoles more than r²SCAN's do, so it probably exaggerates differences between layers. The slab's free faces can set its gap. The melt's height is fixed by an assumed volume for each oxide, which the added thickness mostly repeats.", "note": "This is one small glass. Its step scatters from glass to glass by 0.6 to 1.2 V, depending on the layer, so only the mean of many is a prediction. A state's shares are as the DFT code divides it among the atoms, and another division would give other shares.", "zero_of_the_shifts": "The blank only adds HfO₂ to HfO₂, which should shift nothing, yet its vacuum step lies 0.26 ± 0.05 V from that of the stack with no layer, for an unknown cause. So the zero of these shifts is unsure by about that much, and those from the blank were mostly more negative than the measured ones.", "threshold_shift_of_all_cells_V": {"mean": -0.437, "standard_error": 0.065, "cells": 128, "mean_from_the_stack_with_no_layer": -0.172}, "r2SCAN": {"vacuum_step_hafnia_less_silica_eV": -1.241, "slab_gap_eV": 3.832, "highest_filled_state_shares": {"O": 0.94, "Si": 0.0, "Hf": 0.03, "Sc": 0.02, "La": 0.01}, "lowest_empty_state_shares": {"O": 0.47, "Si": 0.0, "Hf": 0.52, "Sc": 0.0, "La": 0.01}, "threshold_shift_V": -0.367, "largest_force_left_eV_per_angstrom": 0.118, "dopants": {"La": {"effective_coordination_number": 4.89, "oxygen_bond_angstrom": 2.377, "share_of_its_oxygens_on_Si": 0.32, "share_of_its_oxygens_on_Hf": 0.73}, "Sc": {"effective_coordination_number": 4.55, "oxygen_bond_angstrom": 2.048, "share_of_its_oxygens_on_Si": 0.37, "share_of_its_oxygens_on_Hf": 0.63}}, "Si_O_Si_bridges": 42, "oxygens_on_one_Si": 12, "O_O_bonds": 0}, "structure_from_the_learned_potentials": {"cell_angstrom": [10.5, 10.5, 29.0], "elements": "O O O Si O Si O Si O O O Si Si O Si O Si O O Si O O O Si Si O O O Si Si O Si O Si O Si O Si O Si O O Si O Si O O O O Si O O O O O O O O O O Si O Si O Si O O O O O Si O Hf Hf O Hf O O O O O O Hf O Hf Hf O Hf O Hf O O O O O Hf Hf Hf O O Hf O Hf O O O O Hf Hf O O O Hf O O O Hf O O Hf O O O Hf O O O O O O Hf O Hf O O O Hf O O Hf O O Hf O Sc O La O O O La O O Sc Sc Sc La La O O O O O O", "tags": "11101001101000111110100100000011100101010110010010110101001111001000111022211212212212111122111211121212112121212212112221222121211121221212122111111111111111111111", "positions_angstrom": [[2.455, 5.978, 9.891], [3.598, 2.526, 12.293], [4.47, 0.409, 9.763], [3.048, 6.274, 8.434], [5.636, 5.483, 9.665], [3.704, 4.766, 5.968], [3.866, 1.414, 7.479], [3.089, 1.184, 13.084], [0.577, 6.496, 11.716], [5.513, 8.206, 5.354], [6.761, 8.362, 12.899], [8.765, 9.824, 6.286], [5.03, 0.634, 8.296], [2.208, 0.648, 5.53], [3.578, 9.954, 10.726], [3.95, 0.644, 14.288], [5.625, 7.012, 8.994], [7.036, 6.08, 11.736], [8.615, 1.531, 9.776], [8.962, 6.721, 6.478], [6.374, 3.635, 11.751], [8.94, 5.704, 7.757], [10.147, 10.12, 5.442], [2.137, 6.327, 11.443], [7.987, 1.631, 8.273], [7.657, 6.452, 5.507], [0.04, 3.918, 8.914], [5.44, 9.821, 7.404], [5.764, 9.775, 5.797], [8.961, 4.293, 8.554], [2.756, 0.144, 11.914], [6.429, 8.888, 11.37], [1.011, 1.37, 9.178], [3.611, 1.467, 5.878], [2.461, 5.691, 5.365], [7.105, 3.624, 13.265], [8.666, 0.412, 7.476], [1.385, 1.969, 15.207], [1.766, 6.825, 7.612], [1.009, 10.223, 9.123], [6.324, 6.992, 7.551], [8.098, 4.473, 9.905], [2.563, 3.466, 11.502], [6.371, 1.542, 8.346], [6.106, 6.777, 5.946], [9.453, 0.768, 12.169], [8.414, 3.063, 7.624], [5.112, 5.533, 5.542], [2.315, 9.482, 9.789], [1.471, 6.856, 6.003], [6.414, 7.962, 10.014], [10.135, 9.847, 9.953], [4.819, 0.511, 5.202], [2.699, 4.912, 12.185], [8.879, 8.308, 6.882], [10.299, 2.242, 15.167], [3.632, 4.993, 7.589], [3.628, 3.132, 5.556], [4.836, 9.238, 11.504], [0.883, 3.018, 11.414], [8.976, 0.244, 10.733], [6.534, 4.898, 14.115], [1.202, 9.896, 5.948], [1.726, 8.403, 5.469], [6.741, 4.878, 10.728], [1.096, 9.805, 7.553], [4.09, 7.516, 8.632], [7.354, 10.024, 5.47], [0.654, 7.827, 17.232], [2.606, 3.332, 9.866], [1.024, 2.886, 9.702], [10.402, 6.494, 5.736], [4.142, 9.444, 23.364], [9.398, 9.439, 23.376], [5.288, 0.691, 23.798], [4.297, 7.19, 16.877], [1.333, 4.429, 20.065], [0.362, 2.439, 21.98], [7.443, 1.376, 17.582], [5.614, 5.943, 21.979], [5.284, 4.194, 23.793], [4.726, 8.957, 17.763], [4.138, 5.94, 23.364], [8.144, 2.439, 21.793], [9.416, 7.029, 16.642], [1.48, 0.691, 22.262], [3.114, 6.333, 18.348], [0.263, 3.59, 18.669], [9.555, 6.786, 19.08], [7.718, 5.752, 19.214], [0.365, 9.441, 21.981], [8.14, 5.943, 21.792], [1.771, 0.58, 20.149], [0.354, 5.149, 17.409], [6.384, 4.528, 20.172], [1.474, 7.69, 22.258], [6.313, 1.619, 16.008], [3.341, 9.343, 19.672], [7.4, 7.683, 20.118], [2.848, 0.696, 23.737], [3.757, 3.508, 16.97], [0.042, 7.685, 23.791], [1.158, 6.549, 18.655], [5.284, 7.691, 23.795], [3.551, 8.261, 15.381], [8.069, 5.617, 17.168], [8.102, 0.691, 23.755], [4.592, 5.745, 19.844], [4.139, 2.44, 23.366], [7.002, 0.735, 20.235], [2.887, 5.938, 21.775], [4.388, 0.521, 19.643], [1.476, 4.189, 22.259], [2.893, 9.452, 21.776], [9.216, 9.678, 19.121], [5.62, 9.444, 21.985], [3.163, 2.044, 19.731], [8.886, 4.118, 19.35], [2.845, 4.192, 23.732], [9.396, 2.437, 23.376], [0.359, 5.938, 21.976], [5.774, 6.178, 18.242], [8.099, 7.692, 23.749], [6.73, 4.192, 22.275], [0.041, 4.188, 23.794], [6.06, 10.132, 15.731], [2.892, 2.439, 21.775], [8.727, 3.886, 12.994], [2.845, 7.693, 23.727], [2.482, 9.679, 17.894], [9.41, 8.358, 20.363], [6.957, 2.294, 14.178], [9.394, 5.937, 23.375], [8.25, 8.613, 16.816], [8.098, 4.19, 23.749], [8.148, 9.449, 21.794], [3.661, 10.156, 16.161], [0.046, 0.688, 23.796], [1.193, 7.964, 20.149], [6.734, 0.692, 22.279], [4.007, 3.832, 19.039], [5.618, 2.441, 21.985], [6.729, 7.692, 22.276], [1.763, 0.547, 15.89], [10.057, 2.318, 13.11], [4.402, 7.708, 20.19], [9.079, 6.313, 12.643], [1.992, 2.464, 18.116], [5.818, 3.473, 16.692], [1.588, 1.683, 13.575], [6.771, 9.714, 18.567], [3.13, 7.387, 12.097], [9.876, 1.815, 18.896], [6.403, 5.236, 16.109], [8.028, 2.224, 19.464], [7.242, 8.65, 15.035], [4.794, 6.732, 13.429], [0.429, 0.072, 17.837], [8.99, 7.241, 14.719], [7.582, 9.942, 10.96], [2.368, 3.18, 15.573], [4.216, 5.318, 15.991], [5.999, 7.215, 15.553], [4.385, 1.501, 16.85]]}, "structure_after_r2SCAN": {"cell_angstrom": [10.5, 10.5, 29.0], "elements": "O O O Si O Si O Si O O O Si Si O Si O Si O O Si O O O Si Si O O O Si Si O Si O Si O Si O Si O Si O O Si O Si O O O O Si O O O O O O O O O O Si O Si O Si O O O O O Si O Hf Hf O Hf O O O O O O Hf O Hf Hf O Hf O Hf O O O O O Hf Hf Hf O O Hf O Hf O O O O Hf Hf O O O Hf O O O Hf O O Hf O O O Hf O O O O O O Hf O Hf O O O Hf O O Hf O O Hf O Sc O La O O O La O O Sc Sc Sc La La O O O O O O", "tags": "11101001101000111110100100000011100101010110010010110101001111001000111022211212212212111122111211121212112121212212112221222121211121221212122111111111111111111111", "positions_angstrom": [[2.446, 6.017, 9.886], [3.777, 2.536, 12.017], [4.497, 0.362, 9.773], [3.048, 6.274, 8.434], [5.665, 5.659, 9.757], [3.704, 4.766, 5.968], [3.866, 1.414, 7.479], [3.225, 1.349, 12.99], [0.515, 6.239, 11.7], [5.513, 8.206, 5.354], [6.698, 8.497, 12.946], [8.765, 9.824, 6.286], [5.03, 0.634, 8.296], [2.208, 0.648, 5.53], [3.566, 9.95, 10.745], [4.09, 0.896, 14.225], [5.633, 7.114, 8.988], [7.496, 6.41, 11.414], [8.604, 1.546, 9.775], [8.962, 6.721, 6.478], [6.403, 4.061, 11.864], [8.94, 5.704, 7.757], [10.147, 10.12, 5.442], [2.077, 6.278, 11.439], [7.987, 1.631, 8.273], [7.657, 6.452, 5.507], [0.04, 3.918, 8.914], [5.44, 9.821, 7.404], [5.764, 9.775, 5.797], [8.961, 4.293, 8.554], [2.815, 0.174, 11.97], [6.46, 8.92, 11.369], [1.045, 1.39, 9.112], [3.611, 1.467, 5.878], [2.461, 5.691, 5.365], [7.258, 3.948, 13.27], [8.666, 0.412, 7.476], [1.552, 2.434, 15.069], [1.766, 6.825, 7.612], [1.01, 10.249, 9.113], [6.324, 6.992, 7.551], [8.035, 4.387, 9.846], [2.698, 3.511, 11.332], [6.371, 1.542, 8.346], [6.106, 6.777, 5.946], [9.573, 0.878, 12.135], [8.414, 3.063, 7.624], [5.112, 5.533, 5.542], [2.292, 9.517, 9.821], [1.471, 6.856, 6.003], [6.38, 8.196, 9.902], [10.142, 9.893, 9.946], [4.819, 0.511, 5.202], [2.801, 4.914, 12.093], [8.879, 8.308, 6.882], [10.459, 2.661, 14.997], [3.632, 4.993, 7.589], [3.628, 3.132, 5.556], [4.794, 9.152, 11.535], [1.016, 3.041, 11.297], [9.01, 0.3, 10.748], [7.006, 5.336, 14.106], [1.202, 9.896, 5.948], [1.726, 8.403, 5.469], [6.884, 5.123, 10.714], [1.096, 9.805, 7.553], [4.09, 7.516, 8.632], [7.354, 10.024, 5.47], [0.746, 8.343, 17.249], [2.669, 3.377, 9.694], [1.089, 2.911, 9.61], [10.402, 6.494, 5.736], [4.213, 10.019, 23.319], [9.47, 10.014, 23.331], [5.36, 1.266, 23.753], [4.409, 7.65, 16.959], [1.333, 5.077, 19.957], [0.433, 3.014, 21.935], [7.503, 1.886, 17.565], [5.685, 6.518, 21.934], [5.356, 4.768, 23.748], [4.691, 9.477, 17.772], [4.209, 6.515, 23.319], [8.216, 3.014, 21.748], [9.519, 7.542, 16.672], [1.551, 1.266, 22.217], [3.161, 6.791, 18.33], [0.332, 4.128, 18.555], [9.618, 7.342, 19.08], [7.795, 6.289, 19.199], [0.436, 10.015, 21.936], [8.211, 6.517, 21.748], [1.833, 1.18, 20.123], [0.37, 5.716, 17.346], [6.453, 5.087, 20.153], [1.545, 8.264, 22.213], [6.344, 2.093, 16.018], [3.341, 9.888, 19.622], [7.468, 8.258, 20.078], [2.919, 1.27, 23.692], [3.813, 4.044, 16.911], [0.113, 8.26, 23.746], [1.221, 7.037, 18.71], [5.355, 8.266, 23.75], [3.587, 8.704, 15.408], [8.11, 6.16, 17.164], [8.174, 1.266, 23.71], [4.646, 6.266, 19.855], [4.21, 3.015, 23.321], [7.075, 1.288, 20.198], [2.958, 6.512, 21.73], [4.448, 1.042, 19.6], [1.547, 4.764, 22.214], [2.964, 10.026, 21.731], [9.276, 10.274, 19.123], [5.691, 10.018, 21.94], [3.239, 2.569, 19.677], [8.958, 4.635, 19.297], [2.916, 4.767, 23.687], [9.467, 3.011, 23.331], [0.43, 6.513, 21.931], [5.833, 6.74, 18.264], [8.17, 8.266, 23.704], [6.801, 4.766, 22.23], [0.112, 4.762, 23.749], [6.121, 10.584, 15.812], [2.963, 3.013, 21.73], [8.852, 4.003, 12.865], [2.916, 8.268, 23.682], [2.464, 10.283, 17.867], [9.478, 8.942, 20.335], [6.961, 2.658, 14.18], [9.465, 6.512, 23.33], [8.364, 9.165, 16.834], [8.169, 4.765, 23.704], [8.219, 10.023, 21.749], [3.735, 10.637, 16.185], [0.117, 1.263, 23.751], [1.286, 8.537, 20.104], [6.805, 1.267, 22.234], [4.096, 4.368, 19.009], [5.69, 3.016, 21.94], [6.8, 8.267, 22.231], [1.89, 1.041, 15.813], [10.206, 2.515, 12.942], [4.401, 8.241, 20.139], [9.15, 6.504, 12.845], [2.099, 3.085, 18.038], [5.864, 3.991, 16.616], [1.79, 2.016, 13.476], [6.801, 10.236, 18.545], [2.823, 7.503, 12.141], [9.962, 2.346, 18.702], [6.529, 5.726, 16.003], [8.138, 2.732, 19.401], [7.331, 9.082, 15.062], [4.479, 7.47, 13.599], [0.365, 0.534, 17.602], [9.065, 7.787, 14.768], [7.638, 9.985, 11.056], [2.506, 3.665, 15.428], [4.287, 5.851, 15.918], [6.071, 7.707, 15.632], [4.416, 2.012, 16.794]]}, "run_times": ["melt and quench of 2 cells with the learned potential PET-MAD, 64 runs (164 atoms): 2,180 to 5,998 s each on 4 vCPUs (AMD EPYC, Intel Xeon).", "r²SCAN relaxation, 128 runs (164 atoms): 141 to 934 s each on 16 vCPUs (AMD EPYC, Intel Xeon).", "HSE06 single point, 4 runs (164 atoms): 595 to 769 s each on 16 vCPUs (AMD EPYC, Intel Xeon)."]}